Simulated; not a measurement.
{"formula": "PtRh3Te8", "space_group": "C2/m", "property": "plasma frequency and Fermi velocity", "method": {"name": "r²SCAN+rVV10", "program": "The DFT code and BoltzTraP2 26.3.1", "known_error": "In our tests on 28 metals, its plasma frequencies missed the measured ones by 13% in the median and were mostly too high, most of all in the magnets Fe and FeSn, at 1.7 and 2.6 times the measured."}, "notes": ["BoltzTraP2 interpolated the bands from 4008 irreducible k-points. The sums over the Fermi surface are at 300 K, without spin–orbit coupling. The plasma frequency is Drude's, unscreened. All electrons are taken to have one mean free path λ, which isn't calculated. Correlations that make electrons heavier are left out."], "values": {"plasma_frequency_eV": 4.52, "rms_fermi_velocity_1e5_m_per_s": 6.69, "resistivity_times_mean_free_path_1e-16_ohm_m2": 17.4, "lowest_plasma_frequency_eV": 3.72, "highest_plasma_frequency_eV": 4.95, "resistivity_times_mean_free_path_along_best_axis_1e-16_ohm_m2": 14.8, "resistivity_times_mean_free_path_along_worst_axis_1e-16_ohm_m2": 24.4}, "structure": {"cell": {"a": 10.689, "b": 7.932, "c": 8.68, "beta": 127.73}, "sites": [["Pt", "2a", 0, 0, 0], ["Rh", "2b", 0, 0.5, 0], ["Rh", "4f", 0.25, 0.25, 0.5], ["Te", "4i", 0.0433, 0, 0.3396], ["Te", "4i", 0.4594, 0, 0.665], ["Te", "8j", 0.2105, 0.2535, 0.1677]], "relaxed_in": "r²SCAN+rVV10", "starting_structure": "a calculated one from the Alexandria database"}, "ground_state": {"method": "r²SCAN+rVV10", "program": "dft", "energy_above_hull_meV_per_atom": 18, "magnetic_order": "none"}, "notes_on_the_results": {"notes": ["The plasma frequency is 4.95 eV at 2° from the normal to the ab plane, 4.79 along b and 3.72 at 2° from a, with a root mean square of 4.52. On their own k-mesh, these sums have 0.42 states per eV and atom at the Fermi level.", "The resistivity times λ is 14.8 × 10⁻¹⁶ Ω m² normal to the ab plane, 15.6 along b and 24.4 along a, with a harmonic mean of 17.4."]}, "run_times": {"this_property": ["r²SCAN+rVV10 single point with band energies, 13 runs (12 atoms, 150 k-points): from 17 s (bands at 88 k-points) to 58 s (bands at 1,002 k-points) on 16 vCPUs, summing to 8.6 min.", "BoltzTraP2, band interpolation and Boltzmann transport, 4 runs (12 atoms): from 8 s (7 bands, 202 irreducible k-points) to 20 s (7 bands, 1,539 irreducible k-points) on 4 vCPUs (AMD EPYC), summing to 45 s.", "BoltzTraP2, band interpolation and Boltzmann transport (12 atoms, 7 bands, 4,008 irreducible k-points): 41 s on 32 vCPUs (Intel Xeon).", "Together these used 2.7 vCPU-hours."]}}